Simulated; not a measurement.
{"formula": "Ir3Si5", "space_group": "P2_1/c", "property": "refractive index and optical absorption", "method": {"name": "r²SCAN by independent particles, moved to HSE06's gap, without excitons, local fields, phonons or spin–orbit coupling", "program": "dft", "known_error": "In our tests on 54 crystals with direct gaps over 1.2 eV, it missed the refractive index measured below the gap by 3% on average, while Abbe numbers were about a quarter too high, and absorption near the edge was often only half the measured."}, "notes": ["If p, d or f levels of Ir form a band edge, spin–orbit coupling mixes them, which can brighten a weak or forbidden transition, though not one that parity forbids, and can shrink the spread between polarisations.", "The onsets share the error of HSE06's gap. In our tests on nine compounds of Pd, Pt or Ir without moments, none an oxide, fluoride or chloride, HSE06 missed the measured gap by 0.3 eV on average, either way.", "Coordinates of k are in the reciprocal axes of the conventional cell.", "The remaining notes are on the crystal's structure and ground state.", "In an intermetallic compound, boride, carbide or silicide of a transition metal, the gap in r²SCAN can be too wide as well as too narrow."], "caution": "Some of these results are doubtful; see the notes after them.", "structure": {"cell": {"a": 6.427, "b": 14.223, "c": 11.563, "beta": 116.51}, "sites": [["Ir", "4e", 0.0491, 0.2475, 0.2557], ["Ir", "4e", 0.0801, 0.5432, 0.2725], ["Ir", "4e", 0.2332, 0.6642, 0.9941], ["Ir", "4e", 0.236, 0.6662, 0.6329], ["Ir", "4e", 0.4283, 0.0983, 0.1111], ["Ir", "4e", 0.4324, 0.0933, 0.6033], ["Si", "4e", 0.0482, 0.1495, 0.0912], ["Si", "4e", 0.0732, 0.1573, 0.4316], ["Si", "4e", 0.1339, 0.1094, 0.6716], ["Si", "4e", 0.1387, 0.1133, 0.8912], ["Si", "4e", 0.2569, 0.5105, 0.924], ["Si", "4e", 0.2587, 0.5123, 0.7052], ["Si", "4e", 0.328, 0.5566, 0.165], ["Si", "4e", 0.3507, 0.5627, 0.5086], ["Si", "4e", 0.3827, 0.7482, 0.8562], ["Si", "4e", 0.4473, 0.2197, 0.3066]], "relaxed_in": "r²SCAN", "starting_structure": "a calculated one from the Materials Project"}, "values": {"refractive_index_at_long_wavelengths": 3.98, "electronic_permittivity": 15.9, "refractive_index_at_589_nm": 5.06, "refractive_index_at_589_nm_by_polarisation": {"at 13° from a": 4.86, "along b": 5.07, "at 13° from c": 5.27}, "birefringence_at_long_wavelengths": 0.083, "birefringence_at_589_nm": 0.407, "abbe_number": null, "onset_of_direct_absorption_at_1_per_μm_eV": 1.67, "onset_above_band_gap_eV": 0.16, "onset_of_direct_absorption_at_10_per_μm_eV": 2.08, "direct_absorption_at_589_nm_per_μm": 12, "efficiency_of_an_ideal_solar_cell_0.5_μm_thick_by_direct_absorption_percent": 27.2}, "measured": ["Measured on Ir3Si5 (P21/c): refractive index 3.912 (at 1549.8 nm, polycrystalline film, spectroscopic ellipsometry).", "Measured on Ir3Si5 (P21/c): refractive index 0.534 (at 111.7 nm, polycrystalline film, at 11.10 eV, synchrotron ellipsometry).", "Measured on Ir3Si5 (P21/c): refractive index 1.676 (at 193.7 nm, polycrystalline film, synchrotron ellipsometry).", "Measured on Ir3Si5 (P21/c): refractive index 3.581 (at 619.9 nm, polycrystalline film, spectroscopic ellipsometry).", "Measured on Ir3Si5 (P21/c): refractive index 3.58 (at 590.4 nm, polycrystalline film, spectroscopic ellipsometry)."], "ground_state": {"method": "r²SCAN", "program": "dft", "energy_above_hull_meV_per_atom": 0, "magnetic_order": "none"}, "notes_on_the_results": {"notes": ["Every transition is moved up by 0.41 eV, which makes the least direct gap 1.52 eV, as in HSE06. The band gap in HSE06 is 1.50 eV, and without phonons nothing is absorbed between the two.", "The transition across r²SCAN's least direct gap, at a point near k = (0.39, 0.17, 0.18), is weak: its Kane energy 2|p|²/m is 0.02 eV, as a mean over polarisations. The first transition at that point whose mean Kane energy is 1 eV or more lies 0.67 eV higher.", "Some polarisation reaches 1 per μm at 1.59 eV, and at 1.71 eV all of them do, a spread of 0.12 eV. The first polarisation lies along b and the last at 14° from c, 90° apart.", "Up to 9 eV, the mean ε₂, smoothed, has a peak of 18 at 3.6 eV.", "Light of 589 nm lies above the direct gap, so the index there is the real part of a complex one, which we haven't tested and which can change fast with the wavelength. The mean index rises by 0.1567 from 656 to 486 nm, for an Abbe number of 25.9, which doesn't count, since the crystal absorbs at or near those wavelengths.", "Sunlight (AM1.5G) offers 28.9 mA/cm² above the band gap of 1.50 eV, of which a film 500 nm thick on a mirror, with no reflection at its front, absorbs 24.6. With only the radiative loss of a perfect absorber with that gap, a film's efficiency would be 27.2%.", "Spin–orbit coupling, which is left out, narrows the band gap by 0.06 eV, and may move the onsets by as much."]}, "run_times": {"this_property": ["HSE06 single point with band energies (64 atoms, 6 k-points, bands at 3 k-points): 62 s on 32 vCPUs (AMD EPYC).", "r²SCAN single point with independent-particle optics, 2 runs (64 atoms, 24 k-points): 70 s (1 k-point for the optics, 202 empty bands) and 42 min (318 empty bands) on 16 vCPUs (AMD EPYC).", "Together these used 12 vCPU-hours."]}}